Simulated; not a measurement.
{"formula": "Y4GaN3", "space_group": "P6_3/mmc", "property": "electric field gradients and quadrupole couplings", "method": {"name": "r²SCAN", "program": "dft", "known_error": "In our tests on 74 crystals, 83 quadrupole couplings of various elements lay typically 10% from the measured ones, and within 25% four times in five, though small ones can be far off."}, "notes": ["The gradients are for atoms at rest. Vzz is the tensor's principal value of largest size. A coupling is the size of eQVzz/h, for the isotope's tabulated quadrupole moment Q (Stone, IAEA, INDC(NDS)-0833, 2021). A site's number counts its element's sites in the structure's order."], "values": {"sites": {"Y1": {"Vzz_1e21_V_per_m2": 1.16, "asymmetry": 0.0}, "Y2": {"Vzz_1e21_V_per_m2": -0.06, "asymmetry": 0.0}, "Ga": {"Vzz_1e21_V_per_m2": -20.9, "asymmetry": 0.0, "Vzz_axis": "along c", "isotope": "69Ga", "quadrupole_coupling_size_MHz": 86.2, "highest_NQR_line_MHz": 43.1}, "N1": {"Vzz_1e21_V_per_m2": 0.33, "asymmetry": 0.0, "isotope": "14N", "quadrupole_coupling_size_MHz": 0.164, "highest_NQR_line_MHz": 0.123}, "N2": {"Vzz_1e21_V_per_m2": 0.19, "asymmetry": 0.0, "isotope": "14N", "quadrupole_coupling_size_MHz": 0.094, "highest_NQR_line_MHz": 0.07}}}, "structure": {"cell": {"a": 3.484, "c": 26.175}, "sites": [["Y", "4e", 0, 0, 0.1586], ["Y", "4f", "1/3", "2/3", 0.0527], ["Ga", "2c", "1/3", "2/3", 0.25], ["N", "2a", 0, 0, 0], ["N", "4f", "1/3", "2/3", 0.6098]], "relaxed_in": "r²SCAN", "starting_structure": "a calculated one from the Open Quantum Materials Database"}, "ground_state": {"method": "r²SCAN", "program": "dft", "energy_above_hull_meV_per_atom": 83, "magnetic_order": "none"}, "notes_on_the_results": {"notes": ["By Löwdin's projections, Ga's p orbital along the axis of Vzz holds 1.14 electrons, and the two across it 0.59 each on average. These counts move charge from anions to cations, so they compare only between sites with like neighbours, and to about 0.03 electron. In our tests such counts followed large changes of a gradient, but not always those of about 10%.", "At Y1, Y2, N1 and N2, a coarser mesh of k-points may change the gradient by up to a quarter, or by 0.04 × 10²¹ V/m² where it is small."]}, "run_times": {"this_property": ["r²SCAN single point with electric field gradients (16 atoms, 972 k-points): 9 s on 16 vCPUs (AMD EPYC).", "r²SCAN single point with electric field gradients (16 atoms, 392 k-points): 22 s on 4 vCPUs (AMD EPYC).", "r²SCAN single point (16 atoms, 392 k-points): 27 s on 4 vCPUs (AMD EPYC).", "Together these used 5.7 vCPU-minutes."]}}